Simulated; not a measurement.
{"formula": "ErAu3", "space_group": "Pmmn", "property": "phonon-limited electrical resistivity", "method": {"name": "Harmonic phonons and their coupling to the electrons by linear response in r²SCAN, without spin–orbit coupling, and then the Boltzmann equation, whose result our own script scales to the converged plasma energy", "program": "our DFT code", "known_error": "In our tests it gave 0.35 to 1.6 times the measured resistivities of 37 compounds, and typically 0.85 times, but no crystal in those tests has 4f moments."}, "notes": ["The mesh of phonons stands for a supercell 12 Å wide. The electrons' smearing of 0.4 eV, with which the phonons were calculated, can hide a weak charge-density wave. For the sums over the Fermi surface, the phonons and their coupling were interpolated onto a much denser mesh.", "The resistivity that is given without an axis is the inverse of the conductivity's mean over directions, the mean free path is a mean too, and the plasma energy a root mean square.", "The 4f moments of Er, which would scatter the carriers too, are left out. Spin–orbit coupling is left out, which may matter with Au.", "In our tests on 20 superconductors, λ in r²SCAN was typically 1.5 times the value inferred from experiment.", "The remaining notes are on the crystal's structure and ground state.", "Er is calculated as trivalent, with its 4f electrons held in the core, so their moment and levels are left out. Its PAW file is pslibrary's, regenerated with an added f projector that was set by agreement with VASP.", "The ground state's values with spin–orbit coupling are our DFT code's without it, plus the changes that VASP finds in r²SCAN, since our DFT code can't add it with our PAW files that hold 4f electrons in the core."], "caution": "Some of these results are doubtful; see the notes after them.", "structure": {"origin_choice": 2, "cell": {"a": 4.98, "b": 6.097, "c": 5.09}, "sites": [["Er", "2a", 0.25, 0.25, 0.1557], ["Au", "2b", 0.25, 0.75, 0.1644], ["Au", "4e", 0.25, 0.506, 0.6614]], "relaxed_in": "r²SCAN", "starting_structure": "a calculated one from the Materials Project"}, "values": {"resistivity_300K_microohm_cm": 15, "resistivity_by_axis_300K_microohm_cm": {"a": 16, "b": 12, "c": 19}, "resistivity_rise_300K_percent_per_K": 0.34, "resistivity_77K_microohm_cm": 3.4, "resistivity_of_8nm_wire_along_best_of_three_axes_300K_microohm_cm": 28, "current_weighted_mean_free_path_300K_nm": 12, "drude_lifetime_300K_fs": 13, "electronic_thermal_conductivity_by_wiedemann_franz_300K_W_per_m_K": 48, "plasma_energy_eV": 5.0, "plasma_energy_by_axis_eV": {"a": 5.1, "b": 5.5, "c": 4.5}, "root_mean_square_fermi_speed_1e6_m_per_s": 0.76, "states_of_both_spins_at_fermi_level_per_eV_per_atom": 0.32, "electron_phonon_coupling_lambda": 0.33, "transport_electron_phonon_coupling": 0.33, "phonon_energy_below_which_half_of_the_transport_coupling_lies_meV": 8.0, "phonon_energy_below_which_half_of_the_resistivity_at_77K_lies_meV": 7.7}, "ground_state": {"method": "r²SCAN", "program": "our DFT code", "energy_above_hull_meV_per_atom": 0, "magnetic_order_without_4f_moments": "none"}, "notes_on_the_results": {"notes": ["In μΩ cm, the resistivity is 1207 times the transport coupling, λ_tr, over the square of the plasma energy in eV, times 0.99 for how fully 300 K excites the phonons, and times 0.97 for the rest: the current favours the states that scatter least, and the bands change within kT of the Fermi level. The rise with temperature and the value at 77 K are by Ziman's formula, which at 77 K lay 10 to 80% above the full Boltzmann equation in our tests.", "The wire is a square one along b, the best of three directions at right angles, whose walls scatter every electron diffusely. Wires in other directions may differ: in our two tests on cubic metals, they gave up to 7% more in NiAl, and about twice as much in ReO₃.", "The mean free path isn't scaled to the converged plasma energy, and its convergence with the mesh for the Fermi surface wasn't checked. With an eighth of the points on the mesh for the Fermi surface, the resistivity comes out within 1%, and the wire's differs by 1%. The full mesh's density of states is within 3% of the converged one. The phonons' own mesh wasn't refined. At q = (0, 0.5, 0), q = (0, 0.5, 0.5), q = (0.5, 0.5, 0) and q = (0.5, 0.5, 0.5) in the reciprocal axes of the cell that is given, where a distortion would double the primitive cell, the phonons are merely interpolated, so an instability there could be missed.", "The remaining notes are on the crystal's structure and ground state.", "Learned potentials relaxed some other structures of this formula and put them higher, and DFT didn't calculate them, so one may still be lower."]}, "run_times": {"this_property": ["Our DFT code, r²SCAN single point, 2 runs (8 atoms): 9 s (72 k-points) and 26 s (588 k-points) on 4 vCPUs (AMD EPYC).", "Our DFT code, r²SCAN relaxation (8 atoms, 240 k-points, 5 steps): 9 s on 16 vCPUs (AMD EPYC).", "Our DFT code, r²SCAN DFPT electron–phonon coupling with its ground state, Boltzmann resistivity and Eliashberg equations (8 atoms, 216 k-points, 8-point q-mesh, 4,096-point fine k- and q-mesh): 36 min on 60 vCPUs (Intel Xeon).", "Together these used 36 vCPU-hours."]}}